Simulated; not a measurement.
{"material": "amorphous Fe₅₀Cr₃₅B₁₅", "nominal_atomic_percent": {"B": 15.0, "Cr": 35.0, "Fe": 50.0}, "how_its_cells_were_made": "The learned potential PET-OMat-S 1.0 cooled 4 melts of about 100 atoms (starting temperature 2500 to 2700 K) at 68 to 74 K/ps, with its pressure corrected to DFT's, to 45% of their starting temperature, and then to 300 K in a few ps. VASP, in r²SCAN at one k-point, with collinear spin from a ferromagnetic start, then relaxed each glass's atoms and volume at 0 K. So fast a quench leaves more disorder than a real glass has, and the composition may really crystallise or unmix.", "cell": "Number 2 of 4. One cell's values scatter about the glass's.", "atoms_in_the_cell": {"B": 16, "Cr": 35, "Fe": 51}, "structure": {"method": "A learned potential's quench, relaxed in r²SCAN by VASP.", "cubic_cell_side_angstrom": 10.491, "positions_angstrom": {"B": [[4.25, 7.26, 1.05], [1.58, 8.59, 8.68], [8.86, 9.66, 2.25], [3.64, 3.16, 6.99], [7.88, 0.53, 5.81], [0.5, 3.83, 6.93], [8.86, 8.35, 3.5], [5.91, 4.92, 4.57], [2.23, 1.16, 9.04], [5.06, 6.34, 4.25], [9.12, 7.43, 7.76], [6.28, 4.72, 6.33], [9.21, 3.85, 6.66], [3.72, 9.87, 6.62], [4.99, 9.17, 7.64], [1.64, 6.77, 8.46]], "Cr": [[4.79, 8.17, 5.64], [3.93, 4.38, 3.68], [1.61, 10.26, 7.28], [5.62, 6.51, 7.85], [4.18, 5.58, 10.02], [0.05, 1.39, 2.72], [6.43, 7.41, 0.91], [7.98, 5.53, 7.4], [1.82, 6.27, 6.08], [8.11, 1.03, 10.05], [3.09, 3.59, 1.2], [6.48, 3.32, 2.97], [2.63, 7.68, 10.28], [8.48, 2.19, 4.48], [4.07, 1.21, 7.84], [7.26, 2.76, 6.84], [3.46, 1.32, 5.35], [1.73, 9.89, 0.22], [7.36, 9.49, 0.28], [9.84, 1.74, 6.74], [6.04, 1.07, 1.28], [0.56, 4.22, 1.57], [7.2, 6.85, 3.41], [2.38, 3.85, 5.46], [4.48, 9.46, 0.95], [0.05, 7.46, 9.87], [3.93, 1.12, 0.09], [9.23, 10.33, 4.3], [8.86, 7.71, 1.39], [8.8, 7.44, 5.53], [2.11, 9.31, 5.0], [7.1, 8.44, 7.49], [5.26, 3.0, 5.4], [0.47, 7.68, 4.36], [9.0, 3.6, 2.68]], "Fe": [[6.7, 4.96, 9.76], [7.84, 0.62, 7.89], [5.24, 5.54, 2.03], [10.35, 5.56, 8.12], [7.04, 9.08, 4.98], [7.94, 7.06, 9.48], [1.76, 2.26, 7.24], [2.46, 0.37, 2.69], [2.01, 2.72, 3.23], [9.79, 2.44, 0.53], [0.49, 7.93, 7.14], [1.02, 1.1, 4.99], [3.23, 7.77, 7.55], [6.45, 0.94, 4.13], [5.82, 10.39, 9.14], [2.48, 4.84, 7.86], [4.95, 7.83, 2.93], [6.54, 6.6, 5.64], [5.82, 0.15, 6.37], [4.51, 9.94, 3.87], [0.05, 3.35, 4.82], [0.42, 9.28, 2.5], [2.84, 6.0, 1.88], [1.56, 1.82, 0.61], [9.24, 9.28, 8.99], [3.3, 3.15, 9.25], [6.89, 9.38, 2.71], [8.78, 3.27, 8.81], [6.14, 2.27, 9.18], [3.08, 6.88, 4.23], [7.95, 4.62, 4.94], [9.39, 5.12, 10.42], [5.28, 3.5, 0.62], [9.46, 5.96, 3.26], [7.59, 3.11, 0.61], [0.75, 3.31, 9.2], [3.39, 9.7, 8.93], [9.9, 10.36, 0.63], [9.42, 9.65, 6.68], [5.18, 4.04, 7.98], [5.2, 8.05, 9.51], [10.15, 5.5, 5.66], [1.3, 5.19, 3.63], [4.31, 1.93, 2.76], [7.61, 5.35, 1.48], [2.67, 8.42, 2.39], [0.72, 6.84, 1.64], [10.46, 0.99, 8.97], [8.16, 1.15, 2.18], [4.28, 5.45, 6.04], [1.65, 5.34, 10.1]]}}, "density": {"method": "The volume that VASP's r²SCAN gave after the learned potential's quench.", "known_error": "Against 31 measured amorphous metals it was 3% high on average, and its root-mean-square error in a change was 9%.", "g_per_cm3": 6.96}}